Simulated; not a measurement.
{"formula": "Rb2LiRhF6", "space_group": "Fm-3m", "property": "electric field gradients and quadrupole couplings", "method": {"name": "r²SCAN", "program": "dft", "known_error": "In our tests on 74 crystals, 83 quadrupole couplings of various elements lay typically 10% from the measured ones, and within 25% four times in five, though small ones can be far off."}, "notes": ["The gradients are for atoms at rest. Vzz is the tensor's principal value of largest size.", "The remaining notes are on the crystal's structure and ground state.", "In our tests on compounds of Rh, Ir, Pd, Pt or Au with oxygen or a halogen, the gap in r²SCAN was typically 30 to 50% narrower than HSE06's, which may itself be too wide."], "values": {"sites": {"Rb": {"Vzz_1e21_V_per_m2": 0.0}, "Li": {"Vzz_1e21_V_per_m2": 0.0}, "Rh": {"Vzz_1e21_V_per_m2": 0.0}, "F": {"Vzz_1e21_V_per_m2": 15.5, "asymmetry": 0.0, "Vzz_axis": "along ⟨100⟩ (along its bonds to Li and Rh)"}}}, "structure": {"cell": {"a": 8.216}, "sites": [["Rb", "8c", 0.25, 0.25, 0.25], ["Li", "4a", 0, 0, 0], ["Rh", "4b", 0.5, 0.5, 0.5], ["F", "24e", 0.2569, 0, 0]], "relaxed_in": "r²SCAN", "starting_structure": "a calculated one from the Materials Project"}, "ground_state": {"method": "r²SCAN", "program": "dft", "energy_above_hull_meV_per_atom": 0, "magnetic_order": "none"}, "notes_on_the_results": {"notes": ["Among the atoms of F, Vzz lies along 3 different directions.", "By Löwdin's projections, F's p orbital along the axis of Vzz holds 1.75 electrons, and the two across it 1.97 each on average. These counts move charge from anions to cations, so they compare only between sites with like neighbours, and to about 0.03 electron. In our tests such counts followed large changes of a gradient, but not always those of about 10%."]}, "run_times": {"this_property": ["r²SCAN single point with electric field gradients (10 atoms, 7×7×7 k-mesh): 8 s on 4 vCPUs (Intel Xeon).", "r²SCAN single point (10 atoms, 7×7×7 k-mesh): 8 s on 4 vCPUs (Intel Xeon).", "Together these used 64 vCPU-seconds."]}}